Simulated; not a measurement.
{"formula": "Ba2SeF2", "space_group": "Fddd", "property": "band gap under pressure", "method": {"name": "r²SCAN+rVV10, from cells of slightly less and more volume with the shape and atoms relaxed, at 0 K", "program": "dft", "known_error": "In our tests of r²SCAN on nine mostly stiff crystals without moments, the gap's dE/d ln V was on average 1.0 eV from the measured one and its dE/dP 7 meV per GPa, though a soft crystal's error per GPa can be many times that."}, "notes": ["The remaining notes are on the crystal's structure and ground state.", "The gap in r²SCAN+rVV10 is typically 20 to 30% too narrow, by our tests."], "caution": "Some of these results are doubtful; see the notes after them.", "structure": {"origin_choice": 2, "cell": {"a": 8.483, "b": 11.006, "c": 11.098}, "sites": [["Ba", "16g", 0.125, 0.125, 0.4138], ["Se", "8a", 0.125, 0.125, 0.125], ["F", "16f", 0.125, 0.5006, 0.125]], "relaxed_in": "r²SCAN+rVV10", "starting_structure": "a calculated one from the Alexandria database"}, "values": {"gap_slope_with_pressure_meV_per_GPa": -5.8, "gap_slope_with_log_volume_eV": 0.28, "least_direct_gap_slope_with_log_volume_eV": 0.53, "hydrostatic_bulk_modulus_GPa": 48.8}, "ground_state": {"method": "r²SCAN+rVV10", "program": "dft", "energy_above_hull_meV_per_atom": 78, "band_gap_eV": 3.02, "magnetic_order": "none"}, "notes_on_the_results": {"notes": ["With 2% less and more volume (steps of 0.02 in ln V), and the shape and atoms relaxed, the pressure changes by +1.02 and −0.93 GPa, which is a bulk modulus of 48.8 GPa. Each 1% of volume changes a by 0.37%, b by 0.42% and c by 0.21%.", "The r²SCAN+rVV10 gap changes by −7 meV when squeezed and by +4 meV when stretched, so dE/d ln V is 0.28 eV and dE/dP is −5.8 meV per GPa.", "The least direct gap changes by −12 meV when squeezed and by +9 meV when stretched, so its dE/d ln V is 0.53 eV and its dE/dP is −10.8 meV per GPa.", "A slope of under 1 eV in the volume is within the method's error, so even its sign is unsure."]}, "run_times": {"this_property": ["r²SCAN+rVV10 relaxation in a fixed cell, 8 runs (10 atoms, 192 k-points): from 14 s (2 steps) to 54 s (3 steps) on 16 vCPUs (Intel Xeon), summing to 3.2 min.", "r²SCAN+rVV10 single point with band energies, 3 runs (10 atoms): from 13 s (32 k-points, bands at 19 k-points) to 16 s (32 k-points, bands at 38 k-points) on 4 vCPUs (Intel Xeon), summing to 45 s.", "Together these used 55 vCPU-minutes."]}}